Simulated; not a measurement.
{"formula": "AgIn2S3Cl", "space_group": "R-3m", "property": "orbital make-up of the electronic states", "method": {"name": "r²SCAN, with Löwdin's projections of the states", "program": "our DFT code", "known_error": "In our tests on 61 crystals, our DFT code and VASP agreed within 0.05 eV on a centre and 1 point on a share nine times in ten, but another choice of orbitals often changes a share by 10 to 60% of itself, and typically moves a centre by 0.1 eV, or by 0.3 for an early metal's d and 0.7 for a metal's p."}, "notes": ["Our DFT code projects the states on free atoms' orbitals, made orthogonal by Löwdin's method, and our own script averages over energy, so counts and shares are approximate.", "A shell's centre is the mean energy of the middle 80% of its filled states, over all its element's atoms, and its marks are the means around their 10% and 90% points. Its count includes its share of the bonds, so a formally empty shell has one too.", "The shares of the highest filled and the lowest empty state are means over any states that are degenerate with them. Those within 0.3 eV can differ, since a flatter band nearby can outweigh that state.", "The rest of the states lies in shells that aren't named, such as most elements' outer s, or in no orbital, as between the atoms. At the lowest empty state it is so large that the named shells are a poor description. Most metals' empty p shells aren't projected on, so their neighbours' counts and shares take in part of that weight.", "These states are calculated without spin–orbit coupling, which would split In 5p.", "The remaining notes are on the crystal's structure and ground state.", "r²SCAN puts Cu's and Ag's filled d levels too high, so such a compound's gap is typically 0.6 to 1.1 eV too narrow, and can close."], "values": {"filled_shells": {"Ag 4d": {"electrons_per_atom": 9.8, "centre_eV": -2.71, "lower_mark_eV": -4.0, "upper_mark_eV": -0.9}, "In 5s": {"electrons_per_atom": 0.9, "centre_eV": -5.91, "lower_mark_eV": -12.3, "upper_mark_eV": -2.8}, "In 5p": {"electrons_per_atom": 1.5, "centre_eV": null, "lower_mark_eV": null, "upper_mark_eV": -1.7}, "S 3p": {"electrons_per_atom": 4.7, "centre_eV": -2.4, "lower_mark_eV": -5.2, "upper_mark_eV": -0.4}, "Cl 3p": {"electrons_per_atom": 5.4, "centre_eV": -3.42, "lower_mark_eV": -5.2, "upper_mark_eV": -1.8}}, "shares_within_0.3_eV_of_the_valence_band_top_percent": {"S 3p": 72, "Ag 4d": 22, "In 5p": 1, "Cl 3p": 1, "In 5s": 1, "the rest": 3}, "shares_within_0.3_eV_of_the_conduction_band_bottom_percent": {"In 5s": 37, "S 3p": 22, "Ag 4d": 2, "In 5p": 1, "the rest": 38}, "shares_of_the_highest_filled_state_percent": {"S 3p": 72, "Ag 4d": 21, "In 5s": 3, "the rest": 3}, "shares_of_the_lowest_empty_state_percent": {"In 5s": 39, "S 3p": 11, "Ag 4d": 2, "the rest": 48}}, "structure": {"cell": {"a": 7.816, "c": 18.511}, "sites": [["Ag", "6c", 0, 0, 0.4152], ["In", "3a", 0, 0, 0], ["In", "9d", 0.5, 0, 0.5], ["S", "18h", 0.1506, 0.8494, 0.0903], ["Cl", "6c", 0, 0, 0.2542]], "relaxed_in": "r²SCAN", "starting_structure": "a calculated one from the Materials Project"}, "ground_state": {"method": "r²SCAN", "program": "our DFT code", "energy_above_hull_meV_per_atom": 0, "magnetic_order": "none"}, "notes_on_the_results": {"notes": ["Part of In 5p lies far down, among the s bands, which pull its lower mark down to −13.7 eV, and can pull its centre too, which comes out at −6.28 eV, so neither is given as a value.", "Energies are from the valence-band top, and states are counted down to −12 eV, or −17 for In 5s, In 5p, S 3p and Cl 3p. A shell may have gaps between its marks, so its centre is a mean and needn't be a level. Weight in a distant band can pull a mark far out, and the centre too."]}, "run_times": {"this_property": ["Our DFT code, r²SCAN single point with density of states (14 atoms, 4×4×4 k-mesh, 9×9×9 k-mesh for the density of states): 23 s on 16 vCPUs (Intel Xeon)."]}}